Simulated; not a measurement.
{"formula": "TiCoB", "space_group": "P-62m", "property": "orbital make-up of the electronic states", "method": {"name": "r²SCAN, with Löwdin's projections of the states", "program": "our DFT code", "known_error": "In our tests on 61 crystals, our DFT code and VASP agreed within 0.05 eV on a centre and 1 point on a share nine times in ten, but another choice of orbitals often changes a share by 10 to 60% of itself, and typically moves a centre by 0.1 eV, or by 0.3 for an early metal's d and 0.7 for a metal's p."}, "notes": ["Our DFT code projects the states on free atoms' orbitals, made orthogonal by Löwdin's method, and our own script averages over energy, so counts and shares are approximate.", "A shell's centre is the mean energy of the middle 80% of its filled states, over all its element's atoms, and its marks are the means around their 10% and 90% points. Its count includes its share of the bonds, so a formally empty shell has one too.", "Energies are from the Fermi level, and states are counted down to −12 eV, or −17 for Ti 3d and B 2p. A shell may have gaps between its marks, so its centre is a mean and needn't be a level. Weight in a distant band can pull a mark far out, and the centre too.", "Densities of states are of both spins, and are converged to about 5%, except beside narrow peaks and in dips. Those at the Fermi level are averaged over about 0.1 eV, so beside a steep edge they take in its tail.", "The rest of the states lies in shells that aren't named, such as most elements' outer s, or in no orbital, as between the atoms. Most metals' empty p shells aren't projected on, so their neighbours' counts and shares take in part of that weight.", "The remaining notes are on the crystal's structure and ground state.", "r²SCAN puts the magnetic metals Cr, Fe and Co too low in energy beside many of their compounds, so one that has been made can seem unstable, most of all where that element is among its competing phases."], "structure": {"cell": {"a": 5.777, "c": 3.148}, "sites": [["Ti", "3f", 0.4162, 0, 0], ["Co", "3g", 0.7588, 0, 0.5], ["B", "1a", 0, 0, 0], ["B", "2d", "1/3", "2/3", 0.5]], "relaxed_in": "r²SCAN", "starting_structure": "a calculated one from the Open Quantum Materials Database"}, "values": {"filled_shells": {"Ti 3d": {"electrons_per_atom": 2.8, "centre_eV": -2.65, "lower_mark_eV": -6.2, "upper_mark_eV": -0.8}, "Co 3d": {"electrons_per_atom": 7.8, "centre_eV": -2.46, "lower_mark_eV": -4.5, "upper_mark_eV": -1.0}, "B 2p": {"electrons_per_atom": 2.8, "centre_eV": -3.53, "lower_mark_eV": -5.9, "upper_mark_eV": -1.2}}, "states_at_the_fermi_level_per_eV_per_atom": 0.27, "mean_states_per_eV_per_atom_in_ranges_from_the_fermi_level": {"−1.5 to 0 eV": 0.65, "−0.3 to 0 eV": 0.3, "0 to 0.3 eV": 0.46, "0 to 1.5 eV": 0.68}, "shares_at_the_fermi_level_percent": {"Co 3d": 54, "Ti 3d": 29, "B 2p": 11, "the rest": 6}, "states_at_the_fermi_level_per_eV_per_atom_of_its_element": {"Ti 3d": 0.24, "Co 3d": 0.44, "B 2p": 0.09}}, "ground_state": {"method": "r²SCAN", "program": "our DFT code", "energy_above_hull_meV_per_atom": 17, "magnetic_order": "none"}, "notes_on_the_results": {"notes": ["Within 1.5 eV of the Fermi level the density of states, per eV and atom and averaged over about 0.1 eV, is highest (1.22) at −1.25 eV. Within 1.5 eV of the Fermi level it is lowest (0.27) at −0.05 eV."]}, "run_times": {"this_property": ["Our DFT code, r²SCAN single point with density of states (9 atoms, 539 k-points, 3,549-point k-mesh for the density of states): 52 s on 4 vCPUs (AMD EPYC)."]}}